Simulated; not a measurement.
{"material": "amorphous Si₆₅Ge₁₅B₁₁La₉ oxide", "nominal_atomic_percent": {"B": 3.79, "Ge": 5.17, "La": 3.1, "O": 65.52, "Si": 22.41}, "how_its_cells_were_made": "The learned potential PET-MAD-S 1.6 cooled 6 melts of about 100 atoms (starting temperature 3700 to 4500 K) at 100 to 120 K/ps, with its pressure corrected to DFT's, to 45% of their starting temperature, and then to 300 K in a few ps. VASP, in r²SCAN+rVV10 without spin, then relaxed each glass's atoms and volume at 0 K. Springs kept the hot anions from pairing. So fast a quench leaves more disorder than a real glass has, and the composition may really crystallise or unmix.", "cell": "Number 1 of 6. One cell's values scatter about the glass's.", "atoms_in_the_cell": {"B": 3, "Ge": 5, "La": 3, "O": 63, "Si": 22}, "structure": {"method": "A learned potential's quench, last relaxed in r²SCAN+rVV10 by our DFT code.", "cubic_cell_side_angstrom": 11.426, "positions_angstrom": {"B": [[7.65, 1.03, 10.29], [8.09, 4.39, 2.1], [6.29, 7.83, 7.55]], "Ge": [[2.27, 6.32, 10.0], [4.4, 5.16, 0.38], [9.32, 4.61, 6.28], [10.74, 3.47, 8.8], [6.49, 9.95, 5.57]], "La": [[10.02, 7.37, 2.53], [7.4, 0.98, 1.69], [9.25, 8.95, 10.54]], "O": [[10.63, 4.71, 10.0], [5.82, 7.59, 8.8], [3.22, 1.3, 1.26], [9.63, 6.31, 6.29], [9.39, 7.98, 8.48], [10.51, 3.81, 5.26], [3.89, 3.53, 0.07], [9.58, 1.46, 4.68], [2.66, 7.36, 8.64], [4.75, 8.27, 11.23], [6.7, 6.82, 6.72], [6.28, 9.9, 1.49], [7.47, 5.61, 2.27], [5.95, 2.83, 7.6], [1.45, 2.33, 11.12], [10.48, 9.37, 1.19], [7.85, 1.26, 6.73], [6.36, 1.42, 10.85], [10.72, 8.68, 6.28], [0.25, 6.78, 7.8], [7.67, 4.54, 5.67], [1.85, 8.05, 6.11], [5.66, 5.82, 10.78], [10.81, 1.91, 9.57], [11.27, 0.22, 0.2], [5.07, 4.81, 6.32], [11.33, 2.94, 2.99], [2.39, 4.69, 9.32], [0.17, 4.95, 1.04], [3.75, 1.43, 10.07], [4.99, 10.68, 10.72], [0.26, 8.02, 3.91], [5.39, 11.34, 5.64], [5.96, 6.04, 4.32], [8.32, 0.07, 10.89], [4.75, 2.4, 5.23], [7.05, 1.39, 4.25], [9.84, 6.77, 0.21], [7.31, 8.0, 10.92], [2.69, 0.19, 3.67], [6.32, 9.13, 7.08], [0.7, 3.5, 7.73], [8.1, 10.61, 5.24], [0.38, 11.19, 2.73], [7.54, 3.24, 1.81], [9.34, 3.75, 7.79], [5.03, 0.73, 3.03], [9.34, 0.17, 2.13], [3.05, 6.22, 0.11], [0.98, 10.31, 5.17], [5.74, 7.53, 2.21], [9.46, 4.58, 2.31], [0.69, 1.46, 4.86], [7.97, 1.76, 9.18], [3.76, 10.2, 1.59], [2.25, 5.49, 6.8], [5.82, 0.48, 8.52], [10.39, 2.65, 0.61], [5.92, 9.22, 4.11], [4.83, 5.09, 2.07], [8.17, 8.56, 2.87], [0.71, 6.81, 10.57], [3.3, 3.15, 7.32]], "Si": [[10.88, 2.44, 4.48], [8.24, 0.81, 5.24], [10.28, 7.47, 7.27], [11.36, 1.73, 11.09], [5.97, 6.02, 2.72], [5.93, 7.42, 10.42], [1.78, 6.97, 7.29], [6.39, 5.56, 5.78], [6.63, 8.79, 2.7], [5.45, 1.12, 4.57], [11.01, 5.8, 11.14], [4.92, 9.68, 0.55], [4.74, 3.27, 6.62], [3.05, 2.19, 11.34], [6.9, 1.6, 7.97], [10.73, 3.75, 1.73], [5.16, 0.66, 10.0], [1.13, 0.07, 4.12], [3.61, 0.2, 2.36], [2.16, 4.2, 7.78], [0.59, 8.74, 5.29], [10.69, 10.92, 1.59]]}}, "density": {"method": "The volume that VASP's r²SCAN+rVV10 gave after the learned potential's quench.", "known_error": "It was 4% from the measured density (root mean square) in 45 oxide glasses and dense films.", "g_per_cm3": 2.71}, "thermal_conductivity": {"method": "Calculated by the harmonic theory of Allen and Feldman, in r²SCAN+rVV10 without spin, by our plane-wave PAW DFT code. That relaxed the cell's atoms again at its volume, to 0.003 eV/Å, and found its force constants by perturbation theory, at 500 eV and Γ. They were interpolated to 4×4×4 wavevectors, with the long-ranged forces of the Born charges. A mode's diffusivity sums its couplings to the others by the heat flux, and we gave that sum's delta function a Gaussian's standard deviation of 1.5 meV, which is four spacings of the lower half of the modes. The modes have Bose–Einstein statistics, and the structure is frozen at every temperature. Anharmonicity, the long free paths of sound waves, any electrons' heat and a film's interfaces are left out.", "known_error": "It usually reads low, and it failed its check on films. For about 55 bulk oxide glasses at room temperature, it gave a median 0.8 of the measured value, and 0.65 to 1.1 for eight in ten. About a quarter of those were measured as diffusivities, which we multiplied by our own heat capacities. For 19 oxide and nitride films the median was 0.8 too, but that range was 0.5 to 1.6, and it predicted the changes between one laboratory's films no better than assuming none. In–Zn and In–Ga–Zn oxides read 0.45 to 0.75, and no oxide of Hf or Zr could be checked. Other temperatures are nearly unchecked, and the cold values can be much lower still, as Si₃N₄'s was at 100 K.", "at_300_k_w_per_m_k": 0.647, "along_x_y_and_z_at_300_k_w_per_m_k": [0.539, 0.657, 0.746], "by_temperature_w_per_m_k": {"100 K": 0.368, "150 K": 0.479, "200 K": 0.553, "250 K": 0.607, "300 K": 0.647, "400 K": 0.705, "500 K": 0.742, "600 K": 0.767}}, "dielectric_response": {"method": "Perturbation theory in r²SCAN+rVV10 by our DFT code, on a shifted 2×2×2 mesh, with the ions' part from the harmonic modes at Γ. One soft mode can dominate that part in a cell.", "known_error": "These weren't themselves checked against measurements. In 356 oxide cells both constants were a median 2% above those of a method in VASP, whose static constant erred by about 25% against measured oxides. That one was 1.6 to 1.8 times too high for five of nine films with much La or Zr, and only 0.4 to 0.6 of the four highest measured constants, those of Nb₂O₅, SrTa₂O₆, LaLuO₃ and a bismuth borate.", "electronic_dielectric_constant": 2.31, "static_dielectric_constant": 4.85, "mean_born_charges_e": {"B": 2.2, "Ge": 3.15, "La": 3.68, "O": -1.66, "Si": 3.24}}, "run_times": ["r²SCAN+rVV10 relaxation, perturbation theory with a field and Allen–Feldman sums in our DFT code (96 atoms): 528 s on 16 vCPUs (AMD EPYC)."]}